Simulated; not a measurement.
{"formula": "MgNiAu2O6", "space_group": "C2/c", "property": "plasma frequency and Fermi velocity", "method": {"name": "r²SCAN+U (U = 2.4 eV on Ni)", "program": "The DFT code and BoltzTraP2 26.3.1", "known_error": "In our tests on 28 metals, its plasma frequencies missed the measured ones by 13% in the median and were mostly too high, most of all in the magnets Fe and FeSn, at 1.7 and 2.6 times the measured."}, "notes": ["BoltzTraP2 interpolated the bands from 1899 irreducible k-points. The sums over the Fermi surface are at 300 K, without spin–orbit coupling. The plasma frequency is Drude's, unscreened. All electrons are taken to have one mean free path λ, which isn't calculated. Correlations that make electrons heavier are left out.", "These figures depend on the U, and this method can leave a real Mott insulator metallic.", "These are the figures of the magnetic order that is given, and can change much with that order.", "The remaining notes are on the crystal's structure and ground state.", "r²SCAN+U can choose the wrong magnetic order, or give one to a crystal that really has none."], "caution": "The crystal's structure or ground state is in some doubt; see the notes after the results.", "structure": {"cell": {"a": 9.96, "b": 9.462, "c": 4.948, "beta": 90.96}, "sites": [["Mg", "4e", 0, 0.1083, 0.25], ["Ni", "4e", 0, 0.5952, 0.25], ["Au", "8f", 0.2507, 0.1471, 0.7307], ["O", "8f", 0.1107, 0.0584, 0.9293], ["O", "8f", 0.1064, 0.4451, 0.0677], ["O", "8f", 0.1118, 0.2546, 0.5071]], "relaxed_in": "r²SCAN+U (U = 2.4 eV on Ni)", "starting_structure": "a calculated one from the Alexandria database"}, "values": {"plasma_frequency_eV": 1.3, "rms_fermi_velocity_1e5_m_per_s": 1.47, "resistivity_times_mean_free_path_1e-16_ohm_m2": 47.1, "lowest_plasma_frequency_eV": 0.71, "highest_plasma_frequency_eV": 1.79, "resistivity_times_mean_free_path_along_best_axis_1e-16_ohm_m2": 27.2, "resistivity_times_mean_free_path_along_worst_axis_1e-16_ohm_m2": 118, "spin_polarisation_of_current_percent": 100}, "ground_state": {"method": "r²SCAN+U", "program": "dft", "energy_above_hull_meV_per_atom": 136, "magnetic_order": "ferrimagnetic"}, "notes_on_the_results": {"notes": ["The plasma frequency is 1.79 eV at 12° from [101], 1.16 at 25° from [10−1] and 0.71 along b, with a root mean square of 1.30.", "The resistivity times λ is 27.2 × 10⁻¹⁶ Ω m² at 9° from [101], 54.0 at 28° from [10−1] and 118 along b, with a harmonic mean of 47.1.", "The mean plasma frequency is 1.30 eV for the spin of the positive moments and 0.00 eV for the spin of the negative moments, which add in squares. In these sums the two spins have 0.35 and 0.00 states per eV and atom. With one relaxation time, the current's spin polarisation is 100%, in favour of the spin of the positive moments.", "The remaining notes are on the crystal's structure and ground state.", "The crystal comes out as a metal with its U, which suits insulators: a U favours moments, and an order of charges or orbitals that would open a gap can be missed."]}, "run_times": {"this_property": ["r²SCAN+U single point with band energies, 12 runs (20 atoms, 384 k-points, spin-polarised): from 53 s (bands at 93 k-points) to 84 s (bands at 320 k-points) on 16 vCPUs (AMD EPYC), summing to 13 min.", "BoltzTraP2, band interpolation and Boltzmann transport, 4 runs (20 atoms, 11 bands): from 4 s (93 irreducible k-points) to 14 s (1,899 irreducible k-points) on 4 vCPUs, summing to 27 s.", "Together these used 3.5 vCPU-hours."]}}